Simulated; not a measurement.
{"series": "Core levels after adsorption of the compounds M(NMe2)4 on bare Si(100), with buckled dimers (p(2×2))", "what_changes": "the central atom M", "about": "These values are gathered from the members' own records, and the series may have further members that aren't given here. A pair of members is compared in the methods that have both. The methods disagree on it if two put it in opposite orders, each by more than any stated margin, and it's otherwise too close to tell if one is within that margin. Signs are counted likewise. A percentage is null where the mean size is within the margin. Agreement between methods doesn't show that they're right.", "quantities": [{"quantity": "shift of the named atom's line from the free molecule's, in eV", "methods_and_checks": ["Plane-wave PAW DFT in VASP 6.6.1, as the difference of total energies with and without a core hole, corrected on a surface for the hole's periodic images. Each functional takes the same structure, which r²SCAN+rVV10 in our DFT code relaxed, mostly from a learned potential's proposal. Each element's binding energies are tied to one measured line, so the functionals' agreement on their size shows little, and it's their changes between members that test them. The runs have a frozen core, and on our test molecules r²SCAN's 2p shifts of Al, Si, P and S were on average 6 to 7% larger than all-electron PySCF's, by up to 0.6 eV, and some metals' were off by as large a share or more. A small shift whose initial- and final-state parts nearly cancel can be off by a larger one. A member with unlike atoms of an element gives the sort that its note names. Unless the quantity names an element, that atom can be of another element from one member to the next, as the one that binds comes first. Outside metals each face has its own zero, its vacuum level, so a change of binding energy between faces includes that of their potentials, and spectra wouldn't show it as it stands. Members can differ in their site and coverage, and their own records have the known errors."], "members": [{"member": "Ti(NMe2)4", "note": "2p3/2 of Ti in Ti(NMe2)4, bonded to 4 N, and to 2 Si of the surface; counted from free Ti(NMe2)4's Ti bonded to 4 N; its own record has a doubt; its sort is unchecked against measurements. Its energy was slow to settle, probably as electrons drifted into a level that the hole pulls down, so every functional's value may include some or all of that transfer.", "HSE06": 0.05, "PBEsol": 0.02}, {"member": "Zr(NMe2)4", "note": "3d5/2 of Zr in Zr(NMe2)4, bonded to 4 N, and to 2 Si of the surface; counted from free Zr(NMe2)4's Zr bonded to 4 N; its own record has a doubt; its sort is unchecked against measurements. Its energy was slow to settle, probably as electrons drifted into a level that the hole pulls down, so every functional's value may include some or all of that transfer.", "HSE06": 0.49, "PBEsol": 0.38}, {"member": "Sn(NMe2)4", "note": "3d5/2 of Sn in Sn(NMe2)4, bonded to 4 N; counted from free Sn(NMe2)4's Sn bonded to 4 N; its own record has a doubt; its sort is unchecked against measurements. Its energy was slow to settle, probably as electrons drifted into a level that the hole pulls down, so every functional's value may include some or all of that transfer.", "HSE06": 0.11, "PBEsol": -0.08}]}, {"quantity": "N 1s binding energy from the clean face's vacuum level, in eV", "methods_and_checks": ["Plane-wave PAW DFT in VASP 6.6.1, as the difference of total energies with and without a core hole, corrected on a surface for the hole's periodic images. Each functional takes the same structure, which r²SCAN+rVV10 in our DFT code relaxed, mostly from a learned potential's proposal. Each element's binding energies are tied to one measured line, so the functionals' agreement on their size shows little, and it's their changes between members that test them. The runs have a frozen core, and on our test molecules r²SCAN's 2p shifts of Al, Si, P and S were on average 6 to 7% larger than all-electron PySCF's, by up to 0.6 eV, and some metals' were off by as large a share or more. A small shift whose initial- and final-state parts nearly cancel can be off by a larger one. A member with unlike atoms of an element gives the sort that its note names. Unless the quantity names an element, that atom can be of another element from one member to the next, as the one that binds comes first. Outside metals each face has its own zero, its vacuum level, so a change of binding energy between faces includes that of their potentials, and spectra wouldn't show it as it stands. Members can differ in their site and coverage, and their own records have the known errors."], "members": [{"member": "Ti(NMe2)4", "note": "1s of N in Ti(NMe2)4, bonded to 2 C and Ti, and to Si of the surface; its own record has a doubt; its sort is unchecked against measurements", "r²SCAN": 404.24, "HSE06": 404.32, "PBEsol": 404.27}, {"member": "Zr(NMe2)4", "note": "1s of N in Zr(NMe2)4, bonded to 2 C and Zr, and to Si of the surface; its sort is unchecked against measurements", "r²SCAN": 404.25, "HSE06": 404.29, "PBEsol": 404.29}, {"member": "Sn(NMe2)4", "note": "1s of N in Sn(NMe2)4, bonded to 2 C and Sn, and to Si of the surface; its sort is unchecked against measurements", "r²SCAN": 404.67, "HSE06": 404.78, "PBEsol": 404.7}], "agreement": {"margin": 0.1, "all methods": {"on_each_member's_sign": {"agree": 3, "disagree": 0}, "on_each_pair's_order": {"agree": 2, "disagree": 0, "too_close_to_tell": 1}}, "HSE06 against r²SCAN": {"on_each_member's_sign": {"agree": 3, "disagree": 0}, "on_each_pair's_order": {"agree": 2, "disagree": 0, "too_close_to_tell": 1}, "mean_difference": 0.0767, "mean_absolute_difference_as_percent_of_the_mean_size": 0.0, "mean_absolute_difference_in_changes_between_members_as_percent_of_their_mean_size": 16.3}, "PBEsol against r²SCAN": {"on_each_member's_sign": {"agree": 3, "disagree": 0}, "on_each_pair's_order": {"agree": 2, "disagree": 0, "too_close_to_tell": 1}, "mean_difference": 0.0333, "mean_absolute_difference_as_percent_of_the_mean_size": 0.0, "mean_absolute_difference_in_changes_between_members_as_percent_of_their_mean_size": 2.3}}}, {"quantity": "C 1s binding energy from the clean face's vacuum level, in eV", "methods_and_checks": ["Plane-wave PAW DFT in VASP 6.6.1, as the difference of total energies with and without a core hole, corrected on a surface for the hole's periodic images. Each functional takes the same structure, which r²SCAN+rVV10 in our DFT code relaxed, mostly from a learned potential's proposal. Each element's binding energies are tied to one measured line, so the functionals' agreement on their size shows little, and it's their changes between members that test them. The runs have a frozen core, and on our test molecules r²SCAN's 2p shifts of Al, Si, P and S were on average 6 to 7% larger than all-electron PySCF's, by up to 0.6 eV, and some metals' were off by as large a share or more. A small shift whose initial- and final-state parts nearly cancel can be off by a larger one. A member with unlike atoms of an element gives the sort that its note names. Unless the quantity names an element, that atom can be of another element from one member to the next, as the one that binds comes first. Outside metals each face has its own zero, its vacuum level, so a change of binding energy between faces includes that of their potentials, and spectra wouldn't show it as it stands. Members can differ in their site and coverage, and their own records have the known errors."], "members": [{"member": "Ti(NMe2)4", "note": "1s of C in Ti(NMe2)4, bonded to 3 H and N; its own record has a doubt; its sort is unchecked against measurements", "r²SCAN": 290.7, "HSE06": 290.73, "PBEsol": 290.55}, {"member": "Zr(NMe2)4", "note": "1s of C in Zr(NMe2)4, bonded to 3 H and N; its sort is unchecked against measurements", "r²SCAN": 290.97, "HSE06": 290.94, "PBEsol": 290.88}, {"member": "Sn(NMe2)4", "note": "1s of C in Sn(NMe2)4, bonded to 3 H and N; its sort is unchecked against measurements", "r²SCAN": 290.25, "HSE06": 290.27, "PBEsol": 290.15}], "agreement": {"margin": 0.1, "all methods": {"on_each_member's_sign": {"agree": 3, "disagree": 0}, "on_each_pair's_order": {"agree": 3, "disagree": 0}}, "HSE06 against r²SCAN": {"on_each_member's_sign": {"agree": 3, "disagree": 0}, "on_each_pair's_order": {"agree": 3, "disagree": 0}, "mean_difference": 0.00667, "mean_absolute_difference_as_percent_of_the_mean_size": 0.0, "mean_absolute_difference_in_changes_between_members_as_percent_of_their_mean_size": 8.3}, "PBEsol against r²SCAN": {"on_each_member's_sign": {"agree": 3, "disagree": 0}, "on_each_pair's_order": {"agree": 3, "disagree": 0}, "mean_difference": -0.113, "mean_absolute_difference_as_percent_of_the_mean_size": 0.0, "mean_absolute_difference_in_changes_between_members_as_percent_of_their_mean_size": 8.3}}}, {"quantity": "shift from the substrate's own line, of a surface atom that the species has changed, in eV", "methods_and_checks": ["Plane-wave PAW DFT in VASP 6.6.1, as the difference of total energies with and without a core hole, corrected on a surface for the hole's periodic images. Each functional takes the same structure, which r²SCAN+rVV10 in our DFT code relaxed, mostly from a learned potential's proposal. Each element's binding energies are tied to one measured line, so the functionals' agreement on their size shows little, and it's their changes between members that test them. The runs have a frozen core, and on our test molecules r²SCAN's 2p shifts of Al, Si, P and S were on average 6 to 7% larger than all-electron PySCF's, by up to 0.6 eV, and some metals' were off by as large a share or more. A small shift whose initial- and final-state parts nearly cancel can be off by a larger one. A member with unlike atoms of an element gives the sort that its note names. Unless the quantity names an element, that atom can be of another element from one member to the next, as the one that binds comes first. Outside metals each face has its own zero, its vacuum level, so a change of binding energy between faces includes that of their potentials, and spectra wouldn't show it as it stands. Members can differ in their site and coverage, and their own records have the known errors."], "members": [{"member": "Ti(NMe2)4", "note": "2p3/2 of surface Si bonded to 3 Si, and to N of the species; its own record has a doubt; its sort is unchecked against measurements", "r²SCAN": 0.45, "HSE06": 0.47, "PBEsol": 0.39}, {"member": "Zr(NMe2)4", "note": "2p3/2 of surface Si bonded to 3 Si, and to N of the species; its sort is unchecked against measurements", "r²SCAN": 0.49, "PBEsol": 0.43}, {"member": "Sn(NMe2)4", "note": "2p3/2 of surface Si bonded to 3 Si, and to N of the species; its sort is unchecked against measurements", "r²SCAN": 0.74, "HSE06": 0.79, "PBEsol": 0.67}]}]}